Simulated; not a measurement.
{"formula": "CsFe2P5O16", "space_group": "Pc", "property": "band gap", "method": {"name": "HSE06, without phonons or spin–orbit coupling", "program": "dft", "known_error": "In our tests on 44 magnetic insulators of 3d metals, HSE06 missed the measured gap, mostly an edge of absorption, by 0.7 eV on average, and was usually too wide."}, "notes": ["HSE06's band edges were sought on its k-mesh, at points where the ground state's bands lie at or near their edges, and where its own levels pointed to a narrower gap. So a place that symmetry doesn't fix is usually taken from those bands, and is only rough.", "Excitations within a partly filled d shell can absorb light far below this gap.", "Coordinates of k are in the reciprocal axes of the conventional cell.", "The remaining notes are on the crystal's structure and ground state.", "r²SCAN+U can choose the wrong magnetic order, or give one to a crystal that really has none."], "structure": {"cell": {"a": 7.554, "b": 9.416, "c": 10.333, "beta": 112.08}, "sites": [["Cs", "2a", -0.0084, 0.1975, -0.0045], ["Fe", "2a", 0.0561, 0.3694, 0.5995], ["Fe", "2a", 0.6128, 0.1407, 0.2069], ["P", "2a", 0.3734, 0.14, 0.6115], ["P", "2a", 0.4198, 0.2962, 0.8662], ["P", "2a", 0.4727, 0.4581, 0.2278], ["P", "2a", 0.7065, 0.1268, 0.5404], ["P", "2a", 0.8663, 0.4171, 0.2661], ["O", "2a", 0.1776, 0.2009, 0.5453], ["O", "2a", 0.2061, 0.3, 0.8038], ["O", "2a", 0.3029, 0.4807, 0.6142], ["O", "2a", 0.3783, 0.0178, 0.1357], ["O", "2a", 0.471, 0.3028, 0.2586], ["O", "2a", 0.4929, 0.2148, 0.7586], ["O", "2a", 0.4933, 0.1815, 0.5218], ["O", "2a", 0.5056, 0.4524, 0.8684], ["O", "2a", 0.5157, 0.2331, 0.0063], ["O", "2a", 0.6584, 0.4939, 0.1971], ["O", "2a", 0.6886, 0.0679, 0.3994], ["O", "2a", 0.7564, 0.0116, 0.6515], ["O", "2a", 0.8375, 0.2581, 0.2488], ["O", "2a", 0.8334, 0.2555, 0.5871], ["O", "2a", 0.9446, 0.4632, 0.4172], ["O", "2a", 0.9776, 0.4682, 0.1813]], "relaxed_in": "r²SCAN+U (U = 2.5 eV on Fe)", "starting_structure": "a calculated one from the Materials Project"}, "values": {"band_gap_eV": 4.15, "gap_type": "direct", "valence_top_at": "near k = (0.49, 0, 0.01)", "conduction_bottom_at": "near k = (0.49, 0, 0.01)", "least_direct_gap_eV": 4.15, "sizes_of_the_largest_moments_within_atomic_spheres_μB": {"Fe": 4.09}}, "ground_state": {"method": "r²SCAN+U", "program": "dft", "energy_above_hull_meV_per_atom": 0, "band_gap_eV": 2.99, "magnetic_order": "antiferromagnetic"}, "notes_on_the_results": {"notes": ["The conduction bands are as low at the zone-boundary point k = (0.5, 0.5, 0), to within 0.01 eV."]}, "run_times": {"this_property": ["HSE06 single point with band energies (48 atoms, 12 k-points, bands at 7 k-points, spin-polarised): 1.8 min on 32 vCPUs (AMD EPYC)."]}}